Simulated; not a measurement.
{"formula": "Sr4CaAg2", "space_group": "P2_1/m", "property": "Bader charges", "method": {"name": "r²SCAN, with Bader's analysis of the density", "program": "our DFT code", "known_error": "In our tests on over 100 crystals, our DFT code's and VASP's mean charges of an element differed by 0.01 e in the median, and by about 0.3 e at most, in perchlorates, where our DFT code's match a calculation with all the electrons."}, "notes": ["Sites are numbered by element in the order of the structure's list, and are given only where an element's atoms differ by 0.05 e or more.", "A Bader charge is not an oxidation state: in a salt it's usually smaller, and in an alloy it also counts how the atoms share the space.", "Our own script averages the atoms' charges, and gives any maximum of the density on a bond between two like atoms of a non-metal or metalloid to those atoms.", "Electrons between the atoms, as in an electride, count as an atom's unless the density has a maximum there."], "caution": "The crystal's structure or ground state is in some doubt; see the notes after the results.", "structure": {"cell": {"a": 8.714, "b": 7.31, "c": 10.09, "beta": 120.65}, "sites": [["Sr", "2e", 0.1358, 0.25, 0.5201], ["Sr", "2e", 0.6521, 0.25, 0.6507], ["Sr", "4f", 0.1643, 0.4996, 0.9218], ["Ca", "2e", 0.5735, 0.25, 0.2389], ["Ag", "2e", 0.2159, 0.25, 0.2289], ["Ag", "2e", 0.4673, 0.25, 0.8792]], "relaxed_in": "r²SCAN", "starting_structure": "a calculated one from the Alexandria database"}, "values": {"mean_charges_e": {"Sr": 1.01, "Ca": 0.43, "Ag": -2.24}, "charges_of_unlike_sites_e": {"Sr1": 0.98, "Sr2": 1.1, "Sr3": 0.98, "Ag1": -2.35, "Ag2": -2.12}, "mean_basin_volumes_Å3": {"Sr": 30.3, "Ca": 38.6, "Ag": 58.4}}, "ground_state": {"method": "r²SCAN", "program": "our DFT code", "energy_above_hull_meV_per_atom": 66, "magnetic_order": "none"}, "notes_on_the_results": {"notes": ["The remaining notes are on the crystal's structure and ground state.", "The crystal's relaxation moved far from the starting structure."]}, "run_times": {"this_property": ["Our DFT code, r²SCAN single point with Bader charges (14 atoms, 160 k-points): 23 s on 16 vCPUs (Intel Xeon)."]}}